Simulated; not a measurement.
{"formula": "NbRh3Sn2", "space_group": "Imma", "property": "orbital make-up of the electronic states", "method": {"name": "r²SCAN, with Löwdin's projections of the states", "program": "our DFT code", "known_error": "In our tests on 61 crystals, our DFT code and VASP agreed within 0.05 eV on a centre and 1 point on a share nine times in ten, but another choice of orbitals often changes a share by 10 to 60% of itself, and typically moves a centre by 0.1 eV, or by 0.3 for an early metal's d and 0.7 for a metal's p."}, "notes": ["Our DFT code projects the states on free atoms' orbitals, made orthogonal by Löwdin's method, and our own script averages over energy, so counts and shares are approximate.", "A shell's centre is the mean energy of the middle 80% of its filled states, over all its element's atoms, and its marks are the means around their 10% and 90% points. Its count includes its share of the bonds, so a formally empty shell has one too.", "Energies are from the Fermi level, and states are counted down to −12 eV, or −17 for Nb 4d, Sn 5s and Sn 5p. A shell may have gaps between its marks, so its centre is a mean and needn't be a level. Weight in a distant band can pull a mark far out, and the centre too.", "Densities of states are of both spins, and are converged to about 5%, except beside narrow peaks and in dips. Those at the Fermi level are averaged over about 0.1 eV, so beside a steep edge they take in its tail.", "The rest of the states lies in shells that aren't named, such as most elements' outer s, or in no orbital, as between the atoms. Most metals' empty p shells aren't projected on, so their neighbours' counts and shares take in part of that weight.", "These states are calculated without spin–orbit coupling, which would split Sn 5p."], "structure": {"cell": {"a": 4.236, "b": 7.223, "c": 12.888}, "sites": [["Nb", "4e", 0, 0.25, 0.1837], ["Rh", "4a", 0, 0, 0], ["Rh", "8h", 0, 0.0236, 0.671], ["Sn", "4e", 0, 0.25, 0.4744], ["Sn", "4e", 0, 0.25, 0.8424]], "relaxed_in": "r²SCAN", "starting_structure": "a calculated one from the Alexandria database"}, "values": {"filled_shells": {"Nb 4d": {"electrons_per_atom": 4.1, "centre_eV": -2.34, "lower_mark_eV": -5.1, "upper_mark_eV": -0.3}, "Rh 4d": {"electrons_per_atom": 8.4, "centre_eV": -2.95, "lower_mark_eV": -4.9, "upper_mark_eV": -1.3}, "Sn 5s": {"electrons_per_atom": 1.3, "centre_eV": -8.7, "lower_mark_eV": -10.7, "upper_mark_eV": -3.6}, "Sn 5p": {"electrons_per_atom": 2.6, "centre_eV": -4.39, "lower_mark_eV": -7.5, "upper_mark_eV": -1.4}}, "states_at_the_fermi_level_per_eV_per_atom": 0.38, "mean_states_per_eV_per_atom_in_ranges_from_the_fermi_level": {"−1.5 to 0 eV": 0.62, "−0.3 to 0 eV": 0.4, "0 to 0.3 eV": 0.45, "0 to 1.5 eV": 0.6}, "shares_at_the_fermi_level_percent": {"Rh 4d": 47, "Nb 4d": 37, "Sn 5p": 9, "Sn 5s": 3, "the rest": 5}, "states_at_the_fermi_level_per_eV_per_atom_of_its_element": {"Nb 4d": 0.83, "Rh 4d": 0.36, "Sn 5s": 0.03, "Sn 5p": 0.1}}, "ground_state": {"method": "r²SCAN", "program": "our DFT code", "energy_above_hull_meV_per_atom": 121, "magnetic_order": "none"}, "notes_on_the_results": {"notes": ["Within 1.5 eV of the Fermi level the density of states, per eV and atom and averaged over about 0.1 eV, is highest (0.81) at −0.40 eV. Within 1.5 eV of the Fermi level it is lowest (0.36) at −0.10 eV."]}, "run_times": {"this_property": ["Our DFT code, r²SCAN single point with density of states (12 atoms, 9×9×9 k-mesh, 16×16×16 k-mesh for the density of states): 92 s on 16 vCPUs (Intel Xeon)."]}}